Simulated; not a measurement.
{"formula": "Co3Ni12Pt", "space_group": "P4/mmm", "property": "electric field gradients and quadrupole couplings", "method": {"name": "r²SCAN", "program": "dft", "known_error": "In our tests on 74 crystals, none a known magnet or with a U, 83 quadrupole couplings lay typically 10% from the measured ones, but small ones can be far off, and in four salts with nearly degenerate d orbitals Fe's Mössbauer splittings were mostly 1.6 to 3 times too large."}, "notes": ["Spin–orbit coupling is left out, which can move the gradients at and beside Pt. In our tests it moved some heavy elements' by next to nothing, and Bi's in Bi₂Se₃ by over half.", "The gradients are those of the magnetic state, whose order, uneven filling of the orbitals or slight distortion can give a site a gradient or an asymmetry that the structure's symmetry forbids.", "The remaining notes are on the crystal's structure and ground state.", "r²SCAN puts the magnetic metals Cr, Fe and Co too low in energy beside many of their compounds, so one that has been made can seem unstable, most of all where that element is among its competing phases.", "r²SCAN can give a metal moments that are too large, or that the real one lacks, and can choose the wrong order."], "caution": "Some of these results are doubtful; see the notes after them.", "values": {"sites": null}, "structure": {"cell": {"a": 3.568, "c": 13.775}, "sites": [["Co", "1a", 0, 0, 0], ["Co", "2g", 0, 0, 0.2448], ["Ni", "1c", 0.5, 0.5, 0], ["Ni", "1d", 0.5, 0.5, 0.5], ["Ni", "2h", 0.5, 0.5, 0.2447], ["Ni", "4i", 0, 0.5, 0.1222], ["Ni", "4i", 0, 0.5, 0.3657], ["Pt", "1b", 0, 0, 0.5]], "relaxed_in": "r²SCAN", "starting_structure": "a calculated one from the Alexandria database"}, "ground_state": {"method": "r²SCAN", "program": "dft", "energy_above_hull_meV_per_atom": 22, "magnetic_order": "ferromagnetic"}, "notes_on_the_results": {"notes": ["The gradients are for atoms at rest. Vzz is the tensor's principal value of largest size, in 10²¹ V/m², and η its asymmetry. A site's number counts its element's sites in the structure's order. None is given as a value, since a gradient at Pt didn't settle.", "The gradient at Pt didn't settle, since its Vzz of about +0.15 changes by 0.16 on a coarser mesh of k-points.", "Vzz at other sites: Co1 +5.09, Co2 +4.68, Ni1 +1.59, Ni2 +1.21, Ni3 +1.74, Ni4 −1.49, Ni5 −0.41 (with η = 0.81, so of unsure sign).", "At another element's site that isn't called unsure, a coarser mesh of k-points may change the gradient by up to a quarter, or by 0.04 × 10²¹ V/m² where it is small."]}, "run_times": {"this_property": ["r²SCAN single point with electric field gradients, 2 runs (16 atoms, spin-polarised, 800 eV cutoff): 69 s (512 k-points) and 1.8 min (1,014 k-points) on 16 vCPUs (AMD EPYC)."]}}